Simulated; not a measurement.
{"material": "amorphous Sn₆₁In₃₉ oxide", "nominal_atomic_percent": {"In": 13.9, "O": 64.35, "Sn": 21.75}, "how_its_cells_were_made": "The learned potential PET-MAD-S 1.6 cooled 6 melts of about 101 atoms (starting temperature 3400 to 3800 K) at 75 to 240 K/ps, with its pressure corrected to DFT's, to 45% of their starting temperature, and then to 300 K in a few ps. VASP, in r²SCAN+rVV10 without spin, then relaxed each glass's atoms and volume at 0 K. Springs kept the hot anions from pairing. So fast a quench leaves more disorder than a real glass has, and the composition may really crystallise or unmix.", "cell": "Number 3 of 6. One cell's values scatter about the glass's.", "atoms_in_the_cell": {"In": 14, "O": 65, "Sn": 22}, "structure": {"method": "A learned potential's quench, last relaxed in r²SCAN+rVV10 by our DFT code.", "cubic_cell_side_angstrom": 10.895, "positions_angstrom": {"In": [[1.13, 7.46, 4.86], [9.22, 5.5, 2.64], [1.2, 0.39, 4.99], [9.43, 5.71, 6.68], [3.77, 7.49, 9.9], [2.82, 2.72, 3.04], [6.59, 6.92, 4.27], [1.32, 2.89, 7.75], [1.45, 5.12, 10.83], [1.59, 6.69, 7.89], [7.12, 3.24, 4.57], [6.02, 3.85, 1.63], [4.57, 4.36, 8.67], [7.4, 9.68, 9.52]], "O": [[5.76, 8.71, 5.18], [1.56, 3.64, 1.41], [4.11, 4.17, 2.33], [8.95, 3.57, 0.44], [9.5, 3.37, 3.47], [0.41, 4.63, 6.83], [7.45, 10.23, 3.74], [0.45, 9.32, 9.03], [2.91, 8.46, 8.26], [9.23, 10.89, 10.05], [2.3, 7.04, 3.14], [2.62, 6.69, 0.75], [10.41, 5.69, 4.48], [6.9, 0.75, 9.48], [0.76, 10.23, 6.72], [1.78, 9.54, 0.89], [3.77, 10.79, 9.71], [8.75, 10.89, 7.42], [5.18, 0.15, 6.03], [10.25, 8.62, 0.71], [2.62, 1.13, 7.31], [4.45, 8.62, 0.56], [4.77, 6.02, 7.16], [8.6, 3.8, 6.05], [10.22, 0.01, 3.73], [7.21, 4.91, 3.17], [5.32, 5.8, 0.7], [0.83, 2.1, 3.73], [5.96, 7.74, 9.59], [7.18, 9.42, 0.79], [2.76, 1.17, 1.52], [0.07, 8.37, 3.35], [3.63, 2.86, 10.11], [8.05, 6.36, 0.3], [5.32, 0.76, 0.73], [8.86, 8.29, 8.86], [8.87, 9.08, 5.63], [10.78, 7.47, 6.76], [7.54, 1.37, 5.62], [6.51, 3.1, 10.61], [4.68, 6.02, 4.26], [9.3, 5.63, 8.85], [2.44, 6.55, 6.06], [6.31, 2.16, 2.93], [1.25, 0.75, 9.63], [10.84, 2.07, 6.25], [6.67, 9.1, 7.59], [10.7, 6.11, 1.23], [2.34, 9.45, 4.71], [4.72, 10.35, 2.78], [5.12, 3.47, 5.33], [0.05, 1.24, 0.9], [3.01, 5.64, 9.23], [2.21, 4.16, 4.52], [8.73, 2.77, 8.79], [3.17, 3.69, 7.07], [6.53, 5.2, 8.73], [0.88, 3.45, 9.65], [7.56, 6.53, 6.17], [5.53, 7.58, 2.58], [3.23, 1.23, 4.63], [8.31, 7.44, 3.11], [0.7, 6.76, 9.75], [5.33, 2.41, 7.98], [8.37, 1.03, 1.58]], "Sn": [[8.39, 1.73, 10.54], [3.7, 10.39, 0.94], [1.07, 7.75, 1.68], [7.13, 10.22, 5.94], [4.25, 1.94, 6.32], [9.17, 9.16, 3.64], [2.17, 10.33, 8.34], [3.71, 5.06, 5.64], [6.38, 7.05, 7.7], [6.58, 0.25, 2.2], [4.23, 9.9, 4.64], [6.36, 7.58, 0.78], [5.09, 1.52, 9.77], [1.81, 2.19, 0.06], [3.98, 6.21, 2.33], [7.98, 4.53, 9.86], [0.22, 3.81, 4.89], [10.05, 1.67, 2.6], [10.02, 9.28, 7.41], [0.09, 10.33, 10.76], [8.89, 1.99, 6.96], [9.73, 7.11, 10.27]]}}, "density": {"method": "The volume that VASP's r²SCAN+rVV10 gave after the learned potential's quench.", "known_error": "It was 4% from the measured density (root mean square) in 45 oxide glasses and dense films.", "g_per_cm3": 6.75}, "thermal_conductivity": {"method": "Calculated by the harmonic theory of Allen and Feldman, in r²SCAN+rVV10 without spin, by our plane-wave PAW DFT code. That relaxed the cell's atoms again at its volume, to 0.003 eV/Å, and found its force constants by perturbation theory, at 500 eV and Γ. They were interpolated to 4×4×4 wavevectors, with the long-ranged forces of the Born charges. A mode's diffusivity sums its couplings to the others by the heat flux, and we gave that sum's delta function a Gaussian's standard deviation of 1 meV, which is four spacings of the lower half of the modes. The modes have Bose–Einstein statistics, and the structure is frozen at every temperature. Anharmonicity, the long free paths of sound waves, any electrons' heat and a film's interfaces are left out.", "known_error": "It usually reads low, and it failed its check on films. For about 55 bulk oxide glasses at room temperature, it gave a median 0.8 of the measured value, and 0.65 to 1.1 for eight in ten. About a quarter of those were measured as diffusivities, which we multiplied by our own heat capacities. For 19 oxide and nitride films the median was 0.8 too, but that range was 0.5 to 1.6, and it predicted the changes between one laboratory's films no better than assuming none. In–Zn and In–Ga–Zn oxides read 0.45 to 0.75, and no oxide of Hf or Zr could be checked. Other temperatures are nearly unchecked, and the cold values can be much lower still, as Si₃N₄'s was at 100 K.", "at_300_k_w_per_m_k": 0.84, "along_x_y_and_z_at_300_k_w_per_m_k": [0.844, 0.865, 0.81], "by_temperature_w_per_m_k": {"100 K": 0.455, "150 K": 0.607, "200 K": 0.713, "250 K": 0.787, "300 K": 0.84, "400 K": 0.903, "500 K": 0.938, "600 K": 0.959}}, "dielectric_response": {"method": "Perturbation theory in r²SCAN+rVV10 by our DFT code, on a shifted 2×2×2 mesh, with the ions' part from the harmonic modes at Γ. One soft mode can dominate that part in a cell.", "known_error": "These weren't themselves checked against measurements. In 356 oxide cells both constants were a median 2% above those of a method in VASP, whose static constant erred by about 25% against measured oxides. That one was 1.6 to 1.8 times too high for five of nine films with much La or Zr, and only 0.4 to 0.6 of the four highest measured constants, those of Nb₂O₅, SrTa₂O₆, LaLuO₃ and a bismuth borate.", "electronic_dielectric_constant": 4.39, "static_dielectric_constant": 17.1, "mean_born_charges_e": {"In": 3.39, "O": -2.11, "Sn": 4.08}}, "notes_on_the_results": {"remarks": ["1 of the 6 melts showed Bragg peaks at first, and ended amorphous only when cooled again, faster."]}, "run_times": ["r²SCAN+rVV10 relaxation, perturbation theory with a field and Allen–Feldman sums in our DFT code (101 atoms): 719 s on 16 vCPUs (AMD EPYC)."]}